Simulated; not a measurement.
{"step": "SiCl3N(C(CH3)(NCH3))(CH3)* → Me-amd* + SiCl3*", "abbreviations": {"Me-amd": "N,N'-dimethylacetamidinate, C4H9N2"}, "face": "NiSi(111)", "about": "Part of a network of reactions for the thermal atomic layer deposition of NiSi on itself. The slab was cut from the crystal at rev-vdW-DF2's lattice (a = 5.156, b = 3.364, c = 5.600 Å), and is 8.2 Å thick, with its lowest 57% of atoms held and Ni and Si outermost. In rev-vdW-DF2 it had the lowest surface energy, by only 1 to 3%, of 39 endings of 9 low-index faces that aren't polar, each in its smallest cell, at chemical potentials midway between those of the film's equilibria with its two neighbouring solids. In rev-vdW-DF2's tests of this slab with Cl, CO and an adatom, a finer k-mesh than the energies' moved an energy of adsorption by up to 0.01 eV (0.8%), a wider cell (where the site was the same) by 0.009 eV (0.7%), and more held layers by 0.03 eV (2.3%), where the percentages are of those energies' mean size.", "method": "Plane-wave PAW DFT in our DFT code. rev-vdW-DF2 made the structures and vibrations, from starts that learned potentials proposed, and r²SCAN+rVV10, optB88-vdW and RPBE are single points on those structures. optB88-vdW is close kin to rev-vdW-DF2, so their agreement shows little, and RPBE has no dispersion, so it binds large fragments too weakly. A star marks what is adsorbed. Each fragment is alone in its cell on a clean face, where a film that grows is crowded and rough. Energies are electronic, with no zero-point energy unless they say so. The slab is Ni56Si64, with its lowest 68 atoms held, in a cell of 1.54 nm² by 27.5 Å, with a dipole correction. Its k-mesh is 2×2 shifted for structures and 3×3 shifted for energies, which are extrapolated from a Gaussian smearing of 0.2 eV. Each energy had a search for lower electronic states. rev-vdW-DF2's also tested for a magnet, and the other methods have spin only where it found one. Wavenumbers are with the slab held still, so by the reduced mass the stretch of a bond to one of its atoms is too low, by up to about half where that atom is much the lighter. Reactants and products are each at their lowest found, and apart, from runs that aren't among those timed here. For a metal complex that any cycle doses, a whole silane, H2, O2, O3 and N2O, that is only among the forms in which it lands from the gas. Free molecules and solids were relaxed in rev-vdW-DF2 too, in cells and meshes of their own, and each method has one cutoff for them and the slab. Atoms count as bonded within 1.22 times the sum of their covalent radii plus 0.1 Å, and hollows of different stacking aren't told apart.", "search": "The learned potential PET-MAD began 36 scans and 80 guesses with the bonds half made, and refined the lowest. Another learned potential climbed from 32 copies of the lowest tops. DFT tried 2 of the lowest paths, and a lower one may exist. Moves between sites and conformers are taken to be faster than the step. One calculator jumped between all these structures, which is the likely cause of any warning on its trajectory's energy.", "known_errors": ["Against 15 barriers of small molecules on Ru, Rh, Ir and NiAl, derived from measurements (three are those of functionals that match molecular beams, one of them RPBE), the mean absolute error was 0.41 eV (46% of the mean size) in rev-vdW-DF2, 0.50 (55%) in r²SCAN+rVV10, 0.35 (39%) in optB88-vdW and 0.16 (18%) in RPBE. On average rev-vdW-DF2 put the 7 from the gas 0.56 eV (77%) too low, the 5 splittings on the surface 0.29 eV (31%) too low and the 3 recombinations 0.28 eV (22%) too high. In rev-vdW-DF2, 29 differences between them of over 0.2 eV (0.87 on average) were 58% off, and 86% had the right sign. So rev-vdW-DF2 missed our pass mark (0.2 eV and 25%, with differences under 50% off and 85% right in sign). RPBE met it. Trends between faces are barely tested. No measured case had a halogen, a precursor or a large ligand, or was on Mo or a silicide.", "A random 162 steps were searched again on PET-MAD alone, about three times as hard and from another seed. In rev-vdW-DF2 its top was over 0.1 eV lower (about 14% of a typical barrier) in 24, and that much higher in 11. Only 10 of the lower ones were converged saddles that lead to the products, and those were at most 0.5 eV lower.", "As a test of the program alone, VASP made r²SCAN+rVV10 single points on the same structures for 1099 steps of smaller fragments without spin. Its barriers differed from our DFT code's by a mean 0.004 eV (0.6% of their mean size), and by at most 0.03."], "outcome": "On the lowest proposed path DFT couldn't converge this step's saddle, so the barrier is only an estimate, which may be too high or too low. The top is no stationary point: DFT relaxed it with its reacting coordinates held where PET-MAD's path was highest, and with springs on any other bond within the adsorbate that was about to part. Its distances from the slab were held too, as a first relaxation slid away from that point or was otherwise unsound. ", "reaction_energy_eV": {"rev-vdW-DF2": -1.39, "r²SCAN+rVV10": -1.47, "optB88-vdW": -1.38, "RPBE": -1.8, "range": "0.42 eV, 28% of their mean size (0.09 eV without RPBE)", "signs": "agree"}, "in_rev-vdW-DF2": {"apart": {"SiCl3N(C(CH3)(NCH3))(CH3)*": "N to 2 Si; C to 1 Si", "Me-amd*": "N to 1 Si (×2)", "SiCl3*": "Si to 1 Si"}, "at_the_top": {"bonds_to_the_slab_Å": {"N5–Si(s)": [1.82], "Si16–Si(s)": [2.44], "Cl17–Si(s)": [2.44]}, "own_bonds_Å": {"C1–N5": 1.47, "N5–C6": 1.38, "C6–C7": 1.49, "C6–N11": 1.33, "N11–C12": 1.47, "N11–Si16": 2.03, "Si16–Cl17": 2.4, "Si16–Cl18": 2.13, "Si16–Cl19": 2.14}, "bader_charge_e": -0.95, "bader_charges_e": {"C1": 0.32, "N5": -1.38, "C6": 0.94, "C7": 0.01, "N11": -1.3, "C12": 0.27, "Si16": 1.93, "Cl17": -0.64, "Cl18": -0.71, "Cl19": -0.72}, "work_function_eV": {"clean": 4.92, "with_it": 4.54}, "largest_move_of_a_slab_atom_Å": 0.3, "wavenumbers_cm-1": "82i 37 59 75 77 100 115 126 136 152 154 162 187 201 210 220 227 256 267 291 312 353 390 429 458 482 577 608 806 915 983 1043 1057 1069 1085 1135 1147 1301 1351 1358 1401 1406 1415 1419 1431 1435 1439 1471 2901 2921 2928 2977 2985 2998 3017 3040 3050"}}, "notes": ["SiCl3N(C(CH3)(NCH3))(CH3)* is taken as it lands from the gas, with no full bond from its Si to the slab. A form with one may be much lower, and may be the one in which it lands on another face.", "Whatever has over nine atoms other than H is in a wider cell than the rest. Each energy is taken against its own cell's clean slab.", "In RPBE the reactant lies above the free molecule at this structure, so that method's rates here mean little."], "run_times": ["a search for a fragment's poses with the learned potential PET-MAD (139 atoms): 2,312 s on 16 vCPUs (Intel Xeon).", "a search for a step's saddles with the learned potential PET-MAD (139 atoms): 5,169 s on 16 vCPUs (Intel Xeon).", "rev-vdW-DF2 search for a saddle and its ends in our DFT code, with the learned potential PET-MAD choosing the steps, 2 runs (139 atoms): 1,006 to 20,726 s each on 16 vCPUs (Intel Xeon).", "rev-vdW-DF2 relaxation of a slab in our DFT code (120 atoms): 55 s on 16 vCPUs (AMD EPYC).", "rev-vdW-DF2 single point on a slab in our DFT code, with a search for lower electronic states, 3 runs (120 to 139 atoms): 36 to 715 s each on 16 vCPUs (AMD EPYC).", "r²SCAN+rVV10 single point on a slab in our DFT code, with a search for lower electronic states, 2 runs (120 to 139 atoms): 214 to 390 s each on 16 vCPUs (AMD EPYC).", "optB88-vdW single point on a slab in our DFT code, with a search for lower electronic states, 2 runs (120 to 139 atoms): 69 to 215 s each on 16 vCPUs (AMD EPYC, Intel Xeon).", "RPBE single point on a slab in our DFT code, with a search for lower electronic states, 2 runs (120 to 139 atoms): 54 to 94 s each on 16 vCPUs (AMD EPYC, Intel Xeon).", "searches for saddles and their ends with a learned potential, and not DFT (139 atoms): 31 s on one shared H100.", "rev-vdW-DF2 relaxation of a held top in our DFT code, with the learned potential PET-MAD choosing the steps (139 atoms): 183 s on 16 vCPUs (AMD EPYC).", "rev-vdW-DF2 force constants of an adsorbate by finite differences in our DFT code, 4 runs (139 atoms): 717 to 1,987 s each on 16 vCPUs (AMD EPYC, Intel Xeon)."]}